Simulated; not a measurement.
{"formula": "BaNp(PO4)2", "space_group": "C2/c", "property": "electric field gradients and quadrupole couplings", "method": {"name": "r²SCAN+U (U = 1 eV on Np)", "program": "dft", "known_error": "In our tests on 74 crystals, none a known magnet or with a U, 83 quadrupole couplings lay typically 10% from the measured ones, but small ones can be far off, and in four salts with nearly degenerate d orbitals Fe's Mössbauer splittings were mostly 1.6 to 3 times too large."}, "notes": ["The gradients are for atoms at rest. Vzz is the tensor's principal value of largest size. A coupling is the size of eQVzz/h, for the isotope's tabulated quadrupole moment Q (Stone, IAEA, INDC(NDS)-0833, 2021). A site's number counts its element's sites in the structure's order.", "Spin–orbit coupling is left out, which can move the gradients at and beside Np. In our tests it moved some heavy elements' by next to nothing, and Bi's in Bi₂Se₃ by over half.", "The gradients are those of the magnetic state, whose order, uneven filling of the orbitals or slight distortion can give a site a gradient or an asymmetry that the structure's symmetry forbids. Where it makes a site's atoms differ, the largest is given. An NQR line leaves out the hyperfine field of that order, which would split it.", "The remaining notes are on the crystal's structure and ground state.", "The ground state's moments on neptunium are the spins alone, without the orbital moments that spin–orbit coupling brings. The real moments on neptunium, and their order, may be quite different, or they may vanish.", "With spin–orbit coupling a gap in r²SCAN+U is usually too narrow, so it needn't be nearer the real one than the gap without.", "r²SCAN+U can choose the wrong magnetic order, or give one to a crystal that really has none."], "caution": "The crystal's structure or ground state is in some doubt; see the notes after the results.", "structure": {"cell": {"a": 12.663, "b": 5.399, "c": 9.465, "beta": 102.38}, "sites": [["Ba", "4c", 0.25, 0.25, 0], ["Np", "4e", 0, 0.1848, 0.25], ["P", "8f", 0.0876, 0.2618, 0.6106], ["O", "8f", 0.0313, 0.1857, 0.9097], ["O", "8f", 0.1089, 0.4838, 0.1845], ["O", "8f", 0.122, 0.2806, 0.4639], ["O", "8f", 0.1511, 0.0526, 0.7035]], "relaxed_in": "r²SCAN+U (U = 1 eV on Np)", "starting_structure": "a calculated one from the Materials Project"}, "values": {"sites": {"Ba": {"Vzz_1e21_V_per_m2": -10.9, "asymmetry": 0.32, "isotope": "137Ba", "quadrupole_coupling_size_MHz": 62.1, "highest_NQR_line_MHz": 31.6}, "Np": {"Vzz_1e21_V_per_m2": null}, "P": {"Vzz_1e21_V_per_m2": -0.64, "asymmetry": 0.57}, "O1": {"Vzz_1e21_V_per_m2": 7.4, "asymmetry": 0.53, "Vzz_axis": "towards a neighbouring P", "isotope": "17O", "quadrupole_coupling_size_MHz": 4.58, "highest_NQR_line_MHz": 1.31}, "O2": {"Vzz_1e21_V_per_m2": 8.38, "asymmetry": 0.2, "Vzz_axis": "towards a neighbouring P", "isotope": "17O", "quadrupole_coupling_size_MHz": 5.19, "highest_NQR_line_MHz": 1.54}, "O3": {"Vzz_1e21_V_per_m2": 7.66, "asymmetry": 0.35, "Vzz_axis": "towards a neighbouring P", "isotope": "17O", "quadrupole_coupling_size_MHz": 4.74, "highest_NQR_line_MHz": 1.39}, "O4": {"Vzz_1e21_V_per_m2": 7.22, "asymmetry": 0.29, "Vzz_axis": "towards a neighbouring P", "isotope": "17O", "quadrupole_coupling_size_MHz": 4.47, "highest_NQR_line_MHz": 1.32}}}, "ground_state": {"method": "r²SCAN+U", "program": "dft", "energy_above_hull_meV_per_atom": 0, "magnetic_order": "antiferromagnetic", "kind_of_order_is_decided_in_this_method": false}, "notes_on_the_results": {"notes": ["In 10²¹ V/m², Vzz comes out as +26.4 (asymmetry 0.19) at Np. That isn't given as a value, since the f shell may be partly filled, and this calculation can't be relied on for which of its orbitals are filled.", "By Löwdin's projections, O1's p orbital along the axis of Vzz holds 1.56 electrons, and the two across it 1.75 each on average; O2's p orbital along the axis of Vzz holds 1.53 electrons, and the two across it 1.75 each on average; O3's p orbital along the axis of Vzz holds 1.54 electrons, and the two across it 1.74 each on average. These counts move charge from anions to cations, so they compare only between sites with like neighbours, and to about 0.03 electron. In our tests such counts followed large changes of a gradient, but not always those of about 10%.", "The remaining notes are on the crystal's structure and ground state.", "The magnetic order is undecided, since the lowest states are too close to rank with confidence.", "The gap depends on the order: in r²SCAN+U and on the same k-points, another state, with a net moment of 3.0 μB per formula unit, has a gap that is 0.12 eV narrower.", "The electrons with a U may settle in several states, and this is the lowest that a search found in this cell."]}, "run_times": {"this_property": ["r²SCAN+U single point with electric field gradients (24 atoms, 120 k-points, spin-polarised): 74 s on 16 vCPUs (AMD EPYC).", "r²SCAN+U single point (24 atoms, 120 k-points, spin-polarised): 87 s on 16 vCPUs (AMD EPYC).", "Together these used 43 vCPU-minutes."]}}